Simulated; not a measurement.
{"formula": "Zr4CoAl", "space_group": "P4/mcc", "property": "magnetocrystalline anisotropy and orbital moments", "method": {"name": "r²SCAN with spin–orbit coupling, in the projected form, by second variation, summed by tetrahedra", "program": "dft", "known_error": "On 20 ferromagnetic metals in our tests, given their measured structures and orders, it had the measured easy direction for 16 and the anisotropy constant within a factor of two for 10, but another order can reverse its sign. r²SCAN has no unique form for spins that can tilt. On 60 random magnets with small cells, in the DFT code but with smearing, older PAW data and coarser k-meshes, the spin–orbit part in its multicollinear form, which we trust less, differed from the projected form's by a median of 21%, and had the other sign for 6. In the projected form, second variation came within 10% of self-consistent runs for 56 of the 58 of those that had both."}, "notes": ["The anisotropy is for 0 K, and includes the dipolar energy. We haven't tested the orbital moments against measurements.", "The remaining notes are on the crystal's structure and ground state.", "r²SCAN puts the magnetic metals Cr, Fe and Co too low in energy beside many of their compounds, so one that has been made can seem unstable, most of all where that element is among its competing phases."], "caution": "The crystal's structure or ground state is in some doubt; see the notes after the results.", "values": {"anisotropy_constant_MJ_per_m3": -0.14, "anisotropy_energy_meV_per_magnetic_atom": -0.1, "easy_plane_at_right_angles_to": "c", "direction_is_clear_of_the_k_point_error": true, "orbital_moments_μB": {"spins along c": {"Zr": -0.006, "Co": 0.025}, "spins along a": {"Zr": -0.004, "Co": 0.027}}}, "structure": {"cell": {"a": 6.602, "c": 5.447}, "sites": [["Zr", "8m", 0.1474, 0.3222, 0], ["Co", "2a", 0, 0, 0.25], ["Al", "2c", 0.5, 0.5, 0.25]], "relaxed_in": "r²SCAN", "starting_structure": "a calculated one from the Alexandria database"}, "ground_state": {"method": "r²SCAN", "program": "dft", "energy_above_hull_meV_per_atom": 72, "magnetic_order": "antiferromagnetic"}, "notes_on_the_results": {"notes": ["In the calculated order, spins are parallel out to 5.45 Å, and opposed in all of the Co–Co pairs at 6.60 Å and in all at 7.14 Å. The real crystal's pattern can be another.", "Spin–orbit coupling is added to the collinear state by second variation. In r²SCAN the spin moments within atomic spheres are Zr ±0.09, Co ±0.48 μB.", "The spins lie in the plane at right angles to c. Along c they cost 0.103 meV per magnetic atom more, so K = −0.139 MJ/m³, to within about 0.031 from the k-points and how they are summed.", "In meV per magnetic atom, the energy along a less that along c is made of −0.152 from spin–orbit coupling in second variation with smearing, +0.047 from removing the smearing and +0.002 from the dipolar fields between the atoms (without a sample's shape). Half the change in each element's spin–orbit energy is Zr −0.002, Co −0.147, Al −0.002. That splits what two elements cause together equally between them, and would add up to the first part if second order were exact.", "Orbital moments are means over a site's atoms, projected on orthogonalised (Löwdin) atomic orbitals, in second variation, and positive where parallel to the atom's spin.", "The dipolar part is summed over the spin density of the run without spin–orbit coupling. It leaves out each atom's field on itself, taking an atom to be all the points that lie nearest to it. With touching spheres as the atoms, it would be +0.003 meV per magnetic atom, in place of +0.002.", "In its projected form, r²SCAN sees the spin density only along the direction that is being tested, so a tilt of the spins away from that direction has no exchange field.", "The finest k-mesh has 864 points. The directions' energies are summed on it by tetrahedra, which have no smearing but converge more slowly with the k-mesh. The density, the spin and orbital moments and the elements' shares have a Gaussian smearing of 0.1 eV. The PAW data and the cutoff, of 561 eV, are the defaults of the DFT code.", "The remaining notes are on the crystal's structure and ground state.", "DFT often gives a metal weak moments that the real one lacks, so this one's may not be real."]}, "run_times": {"this_property": ["r²SCAN single point (24 atoms, 108 k-points, spin-polarised): 48 s on 8 vCPUs (Intel Xeon).", "NumPy and SciPy, dipolar sum over the spin density: 11 s on 8 vCPUs (Intel Xeon).", "r²SCAN single point with force-theorem magnetic anisotropy, continued from the converged state (24 atoms, 108 k-points, 864-point k-mesh for the non-self-consistent bands, spin-polarised): 6.6 min on 8 vCPUs (Intel Xeon).", "Together these used 61 vCPU-minutes."]}}